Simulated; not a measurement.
{"formula": "SrGaSbO5", "space_group": "C2/c", "property": "infrared spectrum", "method": {"name": "r²SCAN, from the harmonic vibrations at Γ and the Born charges", "program": "dft", "known_error": "In our tests of r²SCAN on 200 measured infrared and Raman lines of 41 crystals, half of the frequencies were within 1.6% and nine in ten within 7%, soft ones worst, but no intensity was compared with a measurement."}, "notes": ["By symmetry, the optical modes are 9Ag + 12Bg, seen in Raman spectra alone; and 11Au + 13Bu, seen in infrared spectra alone.", "Only a few kinds of bond are examined in naming a mode's motion, so it may also stretch others.", "The lines are at their harmonic, transverse frequencies. Stability away from Γ wasn't calculated. Intensities are areas, averaged over directions and for a mole of the formula as it's written. A relative one has the largest as 100, and is null where symmetry forbids the line. Brackets give the direction of the field that is absorbed. Only the main shares of the kinetic energy are given.", "The values leave out spin–orbit coupling.", "The remaining notes are on the crystal's structure and ground state.", "The gap in r²SCAN is typically 20 to 30% too narrow, by our tests."], "caution": "Some of these results are doubtful; see the notes after them.", "values": {"infrared_active_lines": 24, "strongest_line_cm-1": 679, "its_intensity_km_per_mol": 808, "total_intensity_km_per_mol": 5316, "highest_polar_longitudinal_frequency_cm-1": 826, "lines": [{"frequency_cm-1": 60, "symmetry": "Bg", "relative_intensity": null, "raman_active": true, "kinetic_energy": "Sr 89%"}, {"frequency_cm-1": 70, "symmetry": "Bu (⊥ b)", "relative_intensity": 8, "raman_active": false, "kinetic_energy": "Sr 68%, Sb 20%"}, {"frequency_cm-1": 87, "symmetry": "Bg", "relative_intensity": null, "raman_active": true, "kinetic_energy": "O 71%, Ga 28%"}, {"frequency_cm-1": 134, "symmetry": "Ag", "relative_intensity": null, "raman_active": true, "kinetic_energy": "Sr 56%, O 23%, Ga 21%"}, {"frequency_cm-1": 141, "symmetry": "Bu (⊥ b)", "relative_intensity": 0, "raman_active": false, "kinetic_energy": "Sb 35%, Sr 31%, Ga 19%"}, {"frequency_cm-1": 151, "symmetry": "Au (∥ b)", "relative_intensity": 0, "raman_active": false, "kinetic_energy": "Sb 51%, Sr 21%, O 18%"}, {"frequency_cm-1": 154, "symmetry": "Bg", "relative_intensity": null, "raman_active": true, "kinetic_energy": "Sr 62%, Ga 28%"}, {"frequency_cm-1": 171, "symmetry": "Bu (⊥ b)", "relative_intensity": 4, "raman_active": false, "kinetic_energy": "Sb 32%, Sr 26%, Ga 22%"}, {"frequency_cm-1": 203, "symmetry": "Bg", "relative_intensity": null, "raman_active": true, "kinetic_energy": "Ga 36%, Sr 35%, O 29%"}, {"frequency_cm-1": 207, "symmetry": "Au (∥ b)", "relative_intensity": 2, "raman_active": false, "kinetic_energy": "Sr 43%, Sb 26%, O 25%"}, {"frequency_cm-1": 212, "symmetry": "Bu (⊥ b)", "relative_intensity": 15, "raman_active": false, "kinetic_energy": "Ga 38%, O 36%, Sb 26%"}, {"frequency_cm-1": 213, "symmetry": "Ag", "relative_intensity": null, "raman_active": true, "kinetic_energy": "Ga 47%, Sr 30%, O 23%"}, {"frequency_cm-1": 221, "symmetry": "Bu (⊥ b)", "relative_intensity": 7, "raman_active": false, "kinetic_energy": "O 40%, Ga 28%, Sb 17%"}, {"frequency_cm-1": 222, "symmetry": "Bg", "relative_intensity": null, "raman_active": true, "kinetic_energy": "O 68%, Ga 23%"}, {"frequency_cm-1": 244, "symmetry": "Au (∥ b)", "relative_intensity": 14, "raman_active": false, "kinetic_energy": "O 58%, Sb 26%"}, {"frequency_cm-1": 251, "symmetry": "Ag", "relative_intensity": null, "raman_active": true, "kinetic_energy": "O 85%"}, {"frequency_cm-1": 264, "symmetry": "Au (∥ b)", "relative_intensity": 9, "raman_active": false, "kinetic_energy": "Sb 52%, O 29%"}, {"frequency_cm-1": 268, "symmetry": "Bg", "relative_intensity": null, "raman_active": true, "kinetic_energy": "O 54%, Ga 45%"}, {"frequency_cm-1": 279, "symmetry": "Bu (⊥ b)", "relative_intensity": 23, "raman_active": false, "kinetic_energy": "O 76%, Sb 21%"}, {"frequency_cm-1": 290, "symmetry": "Bu (⊥ b)", "relative_intensity": 42, "raman_active": false, "kinetic_energy": "O 81%"}, {"frequency_cm-1": 312, "symmetry": "Au (∥ b)", "relative_intensity": 26, "raman_active": false, "kinetic_energy": "O 48%, Sb 38%"}, {"frequency_cm-1": 315, "symmetry": "Ag", "relative_intensity": null, "raman_active": true, "kinetic_energy": "O 99%"}, {"frequency_cm-1": 323, "symmetry": "Bu (⊥ b)", "relative_intensity": 50, "raman_active": false, "kinetic_energy": "O 56%, Sb 36%"}, {"frequency_cm-1": 365, "symmetry": "Bg", "relative_intensity": null, "raman_active": true, "kinetic_energy": "O 94%"}, {"frequency_cm-1": 385, "symmetry": "Au (∥ b)", "relative_intensity": 27, "raman_active": false, "kinetic_energy": "O 82%"}, {"frequency_cm-1": 392, "symmetry": "Bu (⊥ b)", "relative_intensity": 16, "raman_active": false, "kinetic_energy": "O 74%"}, {"frequency_cm-1": 399, "symmetry": "Ag", "relative_intensity": null, "raman_active": true, "kinetic_energy": "O 79%, Ga 20%"}, {"frequency_cm-1": 403, "symmetry": "Bg", "relative_intensity": null, "raman_active": true, "kinetic_energy": "O 88%"}, {"frequency_cm-1": 421, "symmetry": "Au (∥ b)", "relative_intensity": 6, "raman_active": false, "kinetic_energy": "O 68%, Sb 20%"}, {"frequency_cm-1": 445, "symmetry": "Ag", "relative_intensity": null, "raman_active": true, "kinetic_energy": "O 99%"}, {"frequency_cm-1": 463, "symmetry": "Au (∥ b)", "relative_intensity": 43, "raman_active": false, "kinetic_energy": "O 70%, Sb 28%", "motion": "stretches Sb–O"}, {"frequency_cm-1": 465, "symmetry": "Bu (⊥ b)", "relative_intensity": 65, "raman_active": false, "kinetic_energy": "O 69%, Ga 16%"}, {"frequency_cm-1": 488, "symmetry": "Bg", "relative_intensity": null, "raman_active": true, "kinetic_energy": "O 92%"}, {"frequency_cm-1": 492, "symmetry": "Au (∥ b)", "relative_intensity": 12, "raman_active": false, "kinetic_energy": "O 92%"}, {"frequency_cm-1": 501, "symmetry": "Ag", "relative_intensity": null, "raman_active": true, "kinetic_energy": "O 100%"}, {"frequency_cm-1": 616, "symmetry": "Bg", "relative_intensity": null, "raman_active": true, "kinetic_energy": "O 94%", "motion": "stretches Ga–O and Sb–O"}, {"frequency_cm-1": 631, "symmetry": "Bg", "relative_intensity": null, "raman_active": true, "kinetic_energy": "O 95%", "motion": "stretches Sb–O and Ga–O"}, {"frequency_cm-1": 642, "symmetry": "Ag", "relative_intensity": null, "raman_active": true, "kinetic_energy": "O 93%", "motion": "stretches Ga–O"}, {"frequency_cm-1": 643, "symmetry": "Bu (⊥ b)", "relative_intensity": 68, "raman_active": false, "kinetic_energy": "O 92%", "motion": "stretches Sb–O and Ga–O"}, {"frequency_cm-1": 664, "symmetry": "Au (∥ b)", "relative_intensity": 85, "raman_active": false, "kinetic_energy": "O 91%", "motion": "stretches Ga–O and Sb–O"}, {"frequency_cm-1": 679, "symmetry": "Bu (⊥ b)", "relative_intensity": 100, "raman_active": false, "kinetic_energy": "O 92%", "motion": "stretches Sb–O and Ga–O"}, {"frequency_cm-1": 766, "symmetry": "Au (∥ b)", "relative_intensity": 0, "raman_active": false, "kinetic_energy": "O 97%", "motion": "stretches Sb–O and Ga–O"}, {"frequency_cm-1": 771, "symmetry": "Bu (⊥ b)", "relative_intensity": 35, "raman_active": false, "kinetic_energy": "O 94%", "motion": "stretches Sb–O"}, {"frequency_cm-1": 772, "symmetry": "Ag", "relative_intensity": null, "raman_active": true, "kinetic_energy": "O 100%", "motion": "stretches Sb–O and Ga–O"}, {"frequency_cm-1": 826, "symmetry": "Bg", "relative_intensity": null, "raman_active": true, "kinetic_energy": "O 97%", "motion": "stretches Sb–O"}]}, "structure": {"cell": {"a": 6.868, "b": 9.275, "c": 7.376, "beta": 113.97}, "sites": [["Sr", "4e", 0, 0.3346, 0.25], ["Ga", "4e", 0, 0.6893, 0.25], ["Sb", "4a", 0, 0, 0], ["O", "4e", 0, 0.0699, 0.25], ["O", "8f", 0.0993, 0.1987, 0.5994], ["O", "8f", 0.1979, 0.4389, 0.9188]], "relaxed_in": "r²SCAN", "starting_structure": "a calculated one from the Alexandria database"}, "ground_state": {"method": "r²SCAN", "program": "dft", "energy_above_hull_meV_per_atom": 0, "magnetic_order": "none"}, "notes_on_the_results": {"notes": ["The second strongest line, at 664 cm⁻¹, is 85% as strong as the strongest, so a small error could make them change places.", "The Born charges, as means over directions and each element's atoms, are 2.50 for Sr, 2.89 for Ga, 4.82 for Sb and −2.04 for O. A line's dipole needn't follow from the mean Born charges, since their principal values run from −3.17 to −1.28 for O."]}, "run_times": {"this_property": ["r²SCAN DFPT Γ-point phonons, permittivity and Born charges with their ground state (16 atoms, 45 k-points, further k-points of its own for the field's response): 61 s on 16 vCPUs (Intel Xeon)."]}}